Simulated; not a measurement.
{"property": "migration barrier of a dopant or an impurity", "host": "InGaZnO4", "host_structure": "ordered crystalline", "guest": "Mn", "defect": "interstitial Mn", "charge": 3, "unpaired_electrons": 4, "choice_of_charge": "A rough first look in r²SCAN tried the charges +3, +2, +1 and 0, and set aside 0, for which it had no lowest form that held its carriers. This one was taken as the lowest of the rest over part of the gap. It needn't be the stable one at a given Fermi level.", "definition": "The highest point of the lowest path that was found on which the guest can travel without end in at least one direction, counted from the defect's lowest form (a form is a relaxed local minimum), at a fixed charge and spin. As for diffusion in equilibrium, the path needn't pass through that form, though a guest that starts there has to get out of it first. The guest may take a host atom's site while that atom stays beside it (within 3.3 Å for the lowest form, unless the path has a lower one, and about 4.6 Å on the way, or 0.3 Å more in the larger cell). It leaves out the energy to form the defect, and any trapping at others.", "method": "Plane-wave PAW DFT in our DFT code, on the host's r²SCAN lattice, with the supercell fixed and all atoms free. Forms were relaxed from many starts and joined by climbing-image elastic bands, in r²SCAN at 420 eV, in 84 sites with one mean-value k-point. The search then went on from its low forms and hops in 252 sites with one mean-value k-point. In all it took 160 relaxations and 139 bands in r²SCAN. r²SCAN's barrier is from single points on the deciding structures, at 520 eV with 2×2×2 k-points. HSE06's adds to each of those the change from r²SCAN to HSE06 in the 84-site cell, where both relaxed the forms and the bands. HSE06 had no search of its own. The number of unpaired electrons was held, and a path on which it changes could be lower. A charged cell has a uniform background, and no correction, which would nearly cancel in a barrier. There is no zero-point, thermal, spin–orbit or added dispersion term.", "known_errors": "Against measured barriers of interstitials, r²SCAN missed 13 in covalent semiconductors, mostly silicon, by 0.11 eV on average (at worst 0.75 too low); 5 of H, Li and He in TiO₂, SnO₂ and In₂O₃ by 0.42 eV on average (at worst 1.15 too low); and 10 loosely measured ones, most in nitrides, by 0.43 eV on average (at worst 1.15 too low). HSE06 did about as well. None was of a halogen or in HfO₂, ZrO₂ or Al₂O₃, and a measured barrier can include trapping or be along a harder direction. The search can miss a lower form or path. A second one, with other random starts and twice the effort, moved 3 of 97 barriers by over 0.1 eV. VASP, on the same structures, came within 0.02 eV of 18 r²SCAN barriers of closed-shell defects in hosts with a gap, on average, and 0.11 at worst.", "doubts": ["Some of these results are doubtful; see the notes after them."], "migration_barrier_eV": {"r2SCAN": 1.12, "HSE06": 1.18}, "r2SCAN_barrier_is_for_travel": "along [0 1 0]", "directions": {"about": "These are r²SCAN's as relaxed, and those by extent count from form A. Directions and planes are in the conventional cell, and stand for their equivalents, which together may span more dimensions than one path does. All but the lowest had a lighter search, and so are upper bounds.", "r2SCAN_barriers_by_extent_of_travel_eV": {"along [0 1 0]": 1.12, "within the (0 0 1) plane": 1.47, "in all three dimensions": 2.59}, "if_it_never_rests_on_a_host_site": {"r2SCAN_barrier_eV": 0.65, "from_a_form_whose_r2SCAN_energy_is_eV": 0.46, "which_is": "Mn between the sites. Nearest to the guest are 4 O at 1.84 to 1.96 Å."}}, "path": {"about": "Structures and energies here are r²SCAN's as relaxed, before the final single points, and energies count from form A. A letter stands for all of a form's copies by symmetry, and a hop may be taken either way. Up to five of the lowest forms are listed, with those on the path. Other atoms than those named may lie well off their sites.", "forms": {"A": {"r2SCAN_energy_eV": 0.0, "is": "Mn 0.3 Å from a site of Zn, with a displaced Zn atom 2.7 Å from it. Nearest to the guest are 5 O at 1.86 to 2.17 Å."}, "B": {"r2SCAN_energy_eV": 0.4, "is": "Mn 0.4 Å from a site of Ga, with a displaced Ga atom 2.8 Å from it. Nearest to the guest are 4 O at 1.86 to 1.99 Å and 1 O at 2.24 Å."}, "C": {"r2SCAN_energy_eV": 0.45, "is": "Mn 0.3 Å from a site of Zn, with a displaced Zn atom 2.6 Å from it. Nearest to the guest are 5 O at 1.89 to 2.09 Å."}, "D": {"r2SCAN_energy_eV": 0.46, "is": "Mn between the sites. Nearest to the guest are 4 O at 1.84 to 1.96 Å."}, "E": {"r2SCAN_energy_eV": 0.58, "is": "Mn 0.4 Å from a site of Ga, with a displaced Ga atom 2.8 Å from it. Nearest to the guest are 4 O at 1.84 to 1.98 Å."}, "F": {"r2SCAN_energy_eV": 0.73, "is": "Mn between the sites. Nearest to the guest are 5 O at 1.90 to 2.02 Å."}}, "hops": [{"hop": 1, "between": ["D", "F"], "largest_moves": "Mn by 0.9 Å", "r2SCAN_energies_along_it_eV": [0.46, 0.6, 0.83, 0.78, 0.73]}, {"hop": 2, "between": ["D", "D"], "largest_moves": "Mn by 1.9 Å", "r2SCAN_energies_along_it_eV": [0.46, 0.47, 0.97, 1.12, 0.97, 0.47, 0.46], "is_the_highest": true, "its_moments_or_occupations_change_on_the_way": true}], "a_sequence_of_hops_that_repeats": [1, 1, 2], "at_the_highest_saddle": "Nearest to the guest are 4 O at 1.83 to 1.93 Å.", "r2SCAN_top_of_the_lowest_path_found_that_passes_through_A_as_relaxed_eV": 2.14}, "r2SCAN_as_relaxed_by_sites_in_the_supercell_eV": {"84": 1.08, "252": 1.12, "84, for the larger cell's form and saddle": 1.08}, "structures": {"about": "The cells are the host's r²SCAN ones. The atoms are those within 4.5 Å of the guest, in Å from it, as r²SCAN relaxed them. The saddle needn't lie beside the lowest form.", "space_group": "P2/m (10)", "conventional_cell_ang": [[5.758, 0.0, 0.0], [0.0, 3.296, 0.0], [-2.003, 0.0, 8.598]], "supercell_ang": [[7.76, 9.887, -8.598], [7.76, -9.887, -8.598], [-9.513, 9.887, -8.598]], "lowest_form": ["Mn 0.00 0.00 0.00", "O 1.16 1.45 -0.10", "O -1.89 -0.22 -0.08", "O 0.02 -0.11 1.91", "O 0.18 -0.15 -1.97", "O 1.15 -1.82 -0.17", "Zn 1.07 -1.75 1.77", "Ga 1.14 1.50 -2.42", "Zn -1.87 -0.20 -2.45", "Zn 0.09 3.15 0.20", "Ga -2.83 1.48 0.12", "Ga 1.12 -1.86 -2.37", "Ga 3.03 1.45 0.13", "Ga -2.82 -1.89 0.11", "Zn 0.05 -3.61 0.09", "O -1.87 3.09 -0.08", "Ga 3.11 -1.86 -0.03", "In 1.05 1.47 3.15", "In -1.89 -0.19 3.15", "O 0.21 3.08 -2.10", "O -2.81 1.45 -2.00", "O -2.79 1.45 2.04", "O 0.06 3.09 2.17", "O 2.95 1.45 -2.01", "O 2.97 1.41 2.07", "O -2.78 -1.85 2.05", "O -2.81 -1.86 -2.00", "O 3.94 -0.19 -0.11", "O -1.88 -3.52 -0.05", "O 2.96 -1.85 -2.03", "O 2.99 -1.85 1.99", "O 0.13 -3.39 2.21", "O 0.21 -3.49 -2.09", "Zn -1.78 3.09 -2.42"], "highest_saddle": ["Mn 0.00 0.00 0.00", "O -1.04 -1.46 0.34", "O -1.04 1.46 0.34", "O 1.87 0.00 0.13", "O 0.06 0.00 -1.93", "In -0.18 0.00 2.51", "Zn -1.10 1.74 -1.83", "Zn -1.10 -1.74 -1.83", "Ga 2.01 0.00 -1.92", "O 0.94 1.73 2.48", "O 0.94 -1.73 2.48", "O -2.23 0.00 2.62", "In 2.82 -1.67 1.39", "In 2.82 1.67 1.39", "In -0.07 -3.31 1.38", "In -0.07 3.31 1.38", "In -3.03 1.64 1.37", "In -3.03 -1.64 1.37", "O 1.83 -3.25 0.25", "O 1.83 3.25 0.25", "O 2.81 1.67 -1.94", "O 2.81 -1.67 -1.94", "O 0.01 -3.30 -1.98", "O 0.01 3.30 -1.98", "O -3.02 -1.65 -1.87", "O -3.02 1.65 -1.87", "O -3.92 0.00 0.25", "Ga 1.86 -3.29 -1.70", "Ga 1.86 3.30 -1.70", "Ga -3.94 0.00 -1.70", "O 1.83 0.00 -3.89", "Ga 0.00 0.00 -4.30", "O -0.91 1.62 -3.94", "O -0.91 -1.62 -3.94", "O 3.69 0.00 2.49"]}, "notes_on_the_results": {"doubts": ["In r²SCAN a form with the displaced host atom further from the guest, or the host further rearranged, lies up to 0.1 eV below the lowest compact form. It isn't the zero here, so the barrier may be too low by that much, or the defect may break up before it travels."]}, "warnings_in_any_run_including_those_set_aside": {"cutoff_below_recommended": "The cutoff of 420 eV is below the recommended 500 eV.", "changed_orbitals": "An atom's p, d or f electrons moved to other orbitals or atoms between two SCF runs.", "changed_spin": "The magnetic moment of an atom or the cell changed by 0.2 Bohr magnetons between two SCF runs.", "neb_electronic_states": "The barrier may be based on energies from two different electronic states.", "neb_end_point": "The last end point is at least 0.061 eV higher than another geometry on the same side of the energy maximum, so the barrier from this end point is underestimated.", "barrier_in_doubt": "The path is highest at an end point, so it has no barrier, to the accuracy of force_tolerance."}, "run_times": ["a first look at one charge, with several r²SCAN relaxations side by side, in our DFT code (85 atoms): 699 s on 16 vCPUs (AMD EPYC).", "a stretch of the search, which is many r²SCAN relaxations and elastic bands, in our DFT code, 5 runs (85 atoms): 2,161 to 6,266 s each on 16 vCPUs (AMD EPYC).", "r²SCAN single point, in our DFT code, 4 runs (85 atoms): 21 to 29 s each on 16 vCPUs (AMD EPYC).", "a stretch of the search, which is many r²SCAN relaxations and elastic bands, in our DFT code, 4 runs (253 atoms): 2,296 to 7,361 s each on 32 vCPUs (AMD EPYC).", "r²SCAN single point, at the higher cutoff and on the finer mesh, in our DFT code, 3 runs (253 atoms): 664 to 782 s each on 16 vCPUs (AMD EPYC).", "relaxations in r²SCAN and then in HSE06, in our DFT code (85 atoms): 181 s on 16 vCPUs (AMD EPYC).", "elastic bands in r²SCAN and then in HSE06, with their ends' relaxations, in our DFT code, 2 runs (85 atoms): 1,577 to 2,153 s each on 16 vCPUs (AMD EPYC).", "HSE06 single point, in our DFT code (85 atoms): 160 s on 16 vCPUs (AMD EPYC)."]}